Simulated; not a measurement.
{"formula": "WO3", "space_group": "P-42_1m", "property": "point defect", "of": {"defect": "interstitial W"}, "method": {"name": "HSE06 supercell at one k-point, with the atoms held where r²SCAN left them after a search in PBEsol, and corrected for its size", "program": "VASP 6.6.1, with our DFT code for the band gap and the permittivities, and pydefect 0.10.1 for the correction", "known_error": "This sort of defect wasn't checked systematically, but donors' levels deeper than 0.1 eV were 0.3 eV from measured ones on average, and anion vacancies' 0.5 eV."}, "notes": ["Charges from +6 to +2 were calculated, in a supercell of 64 atoms whose images lie 10.7 Å apart. There, at one mean-value k-point, away from Γ, VASP relaxed eight defect structures with PBEsol, and then, with r²SCAN, the best at each charge that the defect held. A relaxation stops, often at its first step in the second functional, once it is predicted to gain under 4 meV more in the first or 8 meV in the second, and that gain is counted. One that runs out of steps may have up to 50 meV left. The size correction (after Kumagai and Oba) uses a static permittivity of 11 to 32 by axis.", "Only its likeliest places were calculated, so a lower one may have been missed. Only the nearest neighbours are listed, so longer bonds may be left out.", "In such a compound of W, HSE06's gap may be too wide as well as too narrow, and the levels' depths err with it.", "The remaining notes are on the crystal's structure and ground state.", "The gap in r²SCAN is typically 20 to 30% too narrow, by our tests."], "caution": "Some of these results are doubtful; see the notes after them.", "values": {"host_band_gap_eV": 2.48, "stable_charges": null, "transition_levels": [{"charges": "+6/+5", "above_valence_band_eV": null, "below_conduction_band_eV": null}, {"charges": "+5/+4", "above_valence_band_eV": null, "below_conduction_band_eV": null}, {"charges": "+4/+3", "above_valence_band_eV": null, "below_conduction_band_eV": null}, {"charges": "+3/+2", "above_valence_band_eV": null, "below_conduction_band_eV": null}, {"charges": "+2/+1", "above_valence_band_eV": null, "below_conduction_band_eV": null}, {"charges": "+1/0", "above_valence_band_eV": null, "below_conduction_band_eV": null}]}, "structure": {"cell": {"a": 7.563, "c": 3.901}, "sites": [["W", "4e", 0.2309, 0.7309, 0.0599], ["O", "4e", 0.2437, 0.7437, 0.5093], ["O", "8f", 0.0057, 0.2509, 0.005]], "relaxed_in": "r²SCAN", "starting_structure": "a calculated one from the Materials Project"}, "ground_state": {"method": "r²SCAN", "program": "our DFT code", "energy_above_hull_meV_per_atom": 0, "magnetic_order": "none"}, "notes_on_the_results": {"notes": ["The perfect crystal gains by a distortion that a defect or a carrier set off in another calculation, so it is probably unstable at 0 K, and these numbers are for the undistorted form.", "VASP then ran HSE06 on two of the defect's structures and on the perfect cell, with the atoms held. Those are the states that were stable in r²SCAN or might become so, and the hybrid hasn't tested any other charge. The valence-band top is the perfect cell's highest level, moved by r²SCAN's step from its k-point to the true top, and the gap of 2.5 eV is HSE06's by our DFT code. These values leave out spin–orbit coupling, which narrows the ground state's gap by 0.07 eV.", "As the Fermi level rises through the gap, the defect's charge seems to go from +6 to +5, then +4, then +3, then +2, then +1, then 0. (+6/+5) isn't settled: at a charge of +5, the search for a trapped electron found only one that has at most a quarter of its orbital on any one atom, and whose depth this method can't give. (+5/+4) isn't settled: at a charge of +5, the search for a trapped electron found only one that has at most a quarter of its orbital on any one atom, and whose depth this method can't give. (+4/+3) isn't settled: at a charge of +4, a further electron may well be held like the one before it, but this method can't show by how much. (+3/+2) isn't settled: at a charge of +3, a further electron may well be held like the one before it, but this method can't show by how much. (+2/+1) isn't settled: at a charge of +2, a further electron may well be held like the one before it, but this method can't show by how much. (+1/0) isn't settled: at a charge of +1, a further electron may well be held like the one before it, but this method can't show by how much. It isn't known whether the defect can turn negative.", "Counting from the valence-band top, the study from r²SCAN's energies, in the same gap, has (+6/+5) not settled; (+5/+4) not settled; (+4/+3) not settled; (+3/+2) not settled; (+2/+1) not settled; (+1/0) not settled. Not all of that study's levels are settled.", "At a charge of +6, it has 6 O at 1.76 to 2.08 Å, and one O atom has moved 1.6 Å towards it.", "In HSE06 some of the charge is in a band at a charge of +5, so that state is left out.", "Where W has a partly filled d or f shell, its levels are less sure, since its structures and spins are r²SCAN's, and a hybrid too can misplace such a shell. At a charge of +6 the correction for the cell's size is 1.8 eV. It takes the charge as a point, and hasn't been tested here at so high a charge, so what rests on that state is less sure than usual.", "These further numbers aren't settled. A state at a charge of +5 isn't counted, since some of the charge is in a band. If it is counted, then by HSE06's own states, at +6 and +5, (+6/+5) lies 0.51 eV inside the conduction band. The energy of an electron in a wide orbital depends on the cell. At its one k-point, the perfect crystal's lowest empty level lies 0.40 eV above the conduction-band bottom, and the electron gains up to 0.15 eV by exchange with itself.", "Another form of this crystal is 4 meV per atom lower, so this one may be unstable to a distortion that this supercell can't hold."]}, "run_times": {"this_property": ["Our DFT code, r²SCAN single point (16 atoms, 54 k-points): 10 s on 4 vCPUs (AMD EPYC).", "Our DFT code, HSE06 single point with band energies (16 atoms, 54 k-points, bands at 1 k-point): 31 s on 16 vCPUs (AMD EPYC).", "Our DFT code, r²SCAN single point with band energies (16 atoms, 108 k-points, bands at 4 k-points): 14 s on 4 vCPUs (AMD EPYC).", "Our DFT code, r²SCAN DFPT Γ-point phonons, permittivity and Born charges with their ground state (16 atoms, 72 k-points, further k-points of its own for the field's response): 56 s on 16 vCPUs (AMD EPYC).", "pydefect, finite-size charge corrections, 17 runs: 1 to 3 s each on 4 vCPUs (AMD EPYC), summing to 32 s.", "Its runs, timed or not, include those on the perfect crystal, and the semilocal search for the defect's structures."]}}